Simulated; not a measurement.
{"formula": "BaSr4Au2O8", "space_group": "I4/mmm", "property": "relaxed structure and formation energy", "method": {"name": "r²SCAN", "program": "our DFT code", "known_error": "On oxides and halides in our tests, it missed measured formation enthalpies by 0.07 eV per atom and volumes by 1% on average. Its competing phases and elements may have used any of our builds. Put on one zero, their energies agreed within 0.13 meV per atom in nine of ten, but about one magnetic run in fifty ended in another state."}, "notes": ["A learned potential took the relaxation's first steps, and DFT finished it. No distortion of lower symmetry was looked for, except any that an order of spins or orbitals brings, so the crystal may be unstable against one.", "The values with spin–orbit coupling rest on a further run, with no atom moved. All the others leave it out. In our tests on six compounds, our DFT code and VASP differed by 0.01 eV per atom on average in the coupling's effect on the formation energy.", "The hull is built from a list of measured and predicted phases of these elements, in the same method. Most of those were relaxed by a learned potential and then loosely by DFT, which in a few left the potential's cell as it was.", "In our tests the cohesive energies of 22 transition metals missed by 0.4 eV per atom on average, and a compound carries its elements' errors in proportion.", "The formation energy is relative to bcc Ba, fcc Sr (ferromagnetic in r²SCAN, unlike the real metal; the moments lower that metal by about 8 meV per Sr atom), fcc Au and O₂ molecules.", "Our list of phases has no other structure of this formula, so none was compared.", "In our tests on compounds of Rh, Ir, Pd, Pt or Au with oxygen or a halogen, the gap in r²SCAN was typically 30 to 50% narrower than HSE06's, which may itself be too wide."], "structure": {"cell": {"a": 8.434, "c": 6.584}, "sites": [["Ba", "2a", 0, 0, 0], ["Sr", "8h", 0.2784, 0.2784, 0], ["Au", "4d", 0, 0.5, 0.25], ["O", "16n", 0, 0.2603, 0.2432]], "relaxed_in": "r²SCAN", "before_relaxation": {"source": "a calculated one, made by putting other elements into a structure from the Materials Project or the Crystallography Open Database and relaxing it with the learned potential PET-OMat", "space_group": "I4/mmm", "cell": {"a": 8.522, "c": 6.682}, "sites": [["Ba", "2a", 0, 0, 0], ["Sr", "8h", 0.28, 0.28, 0], ["Au", "4d", 0, 0.5, 0.25], ["O", "16n", 0, 0.2601, 0.2444]]}}, "values": {"formation_energy_eV_per_atom": -2.191, "energy_above_hull_meV_per_atom": 0, "cohesive_energy_eV_per_atom": 4.78, "band_gap_eV": 1.79, "gap_is_direct": true, "least_direct_gap_eV": 1.79, "density_g_per_cm3": 7.16, "volume_Å3_per_atom": 15.61, "magnetic_order": "none", "formation_energy_with_spin_orbit_eV_per_atom": -2.205, "band_gap_with_spin_orbit_eV": 1.75, "least_direct_gap_with_spin_orbit_eV": 1.75, "dimensions_of_bonding": 3, "is_polar": false, "nearest_neighbours_Å": {"Au–O": 2.02, "Sr–O": 2.54, "Ba–O": 2.72}, "neighbours": {"Ba": "8 O at 2.72 Å [BaO₈ cube]", "Sr": "8 O (4 at 2.54 and 4 at 2.85 Å) [SrO₈ cube]", "Au": "4 O at 2.02 Å [AuO₄ square]", "O": "1 Au at 2.02 Å, 4 Sr (2 at 2.54 and 2 at 2.85 Å) and 1 Ba at 2.72 Å"}, "shortest_distances_of_other_pairs_Å": {"Au–Au": 3.29, "Ba–Sr": 3.32, "Sr–Sr": 3.36, "Sr–Au": 3.42}, "lowest_mixture_of_other_formulas": [{"formula": "Sr5Au2O8", "space_group": "I4/mmm", "share_of_atoms": 0.8, "formation_energy_eV_per_atom": -2.2, "structure_is_from": "the Materials Project"}, {"formula": "Ba5Au2O8", "space_group": "I4/mmm", "share_of_atoms": 0.2, "formation_energy_eV_per_atom": -2.121, "structure_is_by_analogy": true}], "energy_above_that_mixture_meV_per_atom": -7}, "notes_on_the_results": {"notes": ["Through its 8 O, Ba shares faces with 4 Sr, edges with 8 Sr, and corners with 8 Au. Through its 8 O, Sr shares faces with 1 Ba and 2 Sr, edges with 2 Ba, 4 Sr and 4 Au, and corners with 8 Sr. Through its 4 O, Au shares edges with 8 Sr, and corners with 4 Ba.", "The relaxed crystal is itself among the listed phases, one from our own calculations.", "No moments survive from a start with parallel spins.", "The band gap is direct, at the zone-boundary point k = (1, 0, 0). Here k is in the reciprocal axes of the conventional cell."]}, "run_times": {"relaxation_and_ground_state": ["Our DFT code, r²SCAN single point, 3 runs (15 atoms): from 6 s (3×3×3 k-mesh) to 14 s (192 k-points) on 4 vCPUs (AMD EPYC), summing to 33 s.", "Our DFT code, r²SCAN relaxation (15 atoms, 45 k-points, 5 steps): 13 s on 4 vCPUs (AMD EPYC).", "Our DFT code, r²SCAN single point with band energies, 2 runs (15 atoms, 45 k-points): 8 s (bands at 3 k-points) and 18 s (bands at 36 k-points) on 4 vCPUs (AMD EPYC).", "Our DFT code, r²SCAN+SOC single point with band energies (15 atoms, 3×3×3 k-mesh, bands at 8 k-points): 9 s on 16 vCPUs (AMD EPYC).", "Together these used 7.2 vCPU-minutes."]}}